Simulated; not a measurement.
{"formula": "BaPd2Zn5", "space_group": "Immm", "property": "orbital make-up of the electronic states", "method": {"name": "r²SCAN, with Löwdin's projections of the states", "program": "our DFT code", "known_error": "In our tests on 61 crystals, our DFT code and VASP agreed within 0.05 eV on a centre and 1 point on a share nine times in ten, but another choice of orbitals often changes a share by 10 to 60% of itself, and typically moves a centre by 0.1 eV, or by 0.3 for an early metal's d and 0.7 for a metal's p."}, "notes": ["Our DFT code projects the states on free atoms' orbitals, made orthogonal by Löwdin's method, and our own script averages over energy, so counts and shares are approximate.", "A shell's centre is the mean energy of the middle 80% of its filled states, over all its element's atoms, and its marks are the means around their 10% and 90% points. Its count includes its share of the bonds, so a formally empty shell has one too.", "In our tests against measurement (in arXiv:1505.05245 and arXiv:2007.11150), r²SCAN put the d states of Zn and Cd 1.6 to 3.2 eV too high.", "Energies are from the Fermi level, and states are counted down to −12 eV, or −17 for Ba 5p and Zn 3d. A shell may have gaps between its marks, so its centre is a mean and needn't be a level. Weight in a distant band can pull a mark far out, and the centre too.", "Densities of states are of both spins, and are converged to about 5%, except beside narrow peaks and in dips. Those at the Fermi level are averaged over about 0.1 eV, so beside a steep edge they take in its tail.", "The empty d shell of Ba is projected on for the shares, and not for the counts.", "The d shell of Ba is wide enough to take in part of the neighbours' states, so its weight at the Fermi level can be too high.", "These states are calculated without spin–orbit coupling, which would split Ba 5p."], "caution": "Some of these results are doubtful; see the notes after them.", "structure": {"cell": {"a": 4.165, "b": 7.33, "c": 10.154}, "sites": [["Ba", "2a", 0, 0, 0], ["Pd", "4j", 0.5, 0, 0.2582], ["Zn", "2d", 0.5, 0, 0.5], ["Zn", "8l", 0, 0.1799, 0.3449]], "relaxed_in": "r²SCAN", "starting_structure": "a calculated one from the Alexandria database"}, "values": {"filled_shells": {"Ba 5p": {"electrons_per_atom": 6.0, "centre_eV": -13.51, "lower_mark_eV": -13.7, "upper_mark_eV": -13.1}, "Pd 4d": {"electrons_per_atom": 9.6, "centre_eV": -3.31, "lower_mark_eV": -4.9, "upper_mark_eV": -2.2}, "Zn 3d": {"electrons_per_atom": 10.0, "centre_eV": -7.32, "lower_mark_eV": -7.7, "upper_mark_eV": -7.0}}, "states_at_the_fermi_level_per_eV_per_atom": 0.45, "mean_states_per_eV_per_atom_in_ranges_from_the_fermi_level": {"−1.5 to 0 eV": 0.38, "−0.3 to 0 eV": 0.44, "0 to 0.3 eV": 0.44, "0 to 1.5 eV": 0.42}, "shares_at_the_fermi_level_percent": {"Ba 5d": 28, "Pd 4d": 8, "Zn 3d": 1, "the rest": 63}, "states_at_the_fermi_level_per_eV_per_atom_of_its_element": {"Ba 5d": 1.0, "Pd 4d": 0.15, "Zn 3d": 0.007}}, "ground_state": {"method": "r²SCAN", "program": "our DFT code", "energy_above_hull_meV_per_atom": 87, "magnetic_order": "none"}, "notes_on_the_results": {"notes": ["Within 1.5 eV of the Fermi level the density of states, per eV and atom and averaged over about 0.1 eV, is highest (0.47) at +0.40 eV. Within 1.5 eV of the Fermi level it is lowest (0.29) at the upper end of that range.", "The rest of the states lies in shells that aren't named, such as most elements' outer s, or in no orbital, as between the atoms. At the Fermi level it is so large that the named shells are a poor description. Most metals' empty p shells aren't projected on, so their neighbours' counts and shares take in part of that weight."]}, "run_times": {"this_property": ["Our DFT code, r²SCAN single point with density of states, 2 runs (8 atoms, 10×10×10 k-mesh, 18×18×18 k-mesh for the density of states): 44 to 46 s each on 16 vCPUs (AMD EPYC).", "Of these, the runs added for the analysis of the shells (methods run: r²SCAN) used 12 vCPU-minutes.", "Of these, the runs added for the analysis of the Fermi level (methods run: r²SCAN) used 12 vCPU-minutes.", "A calculation may also rest on runs that weren't added for it."]}}